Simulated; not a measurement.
{"material": "amorphous SiO₂/largely crystalline HfO₂ with an oxide layer of 75% Ta and 25% Sc", "family": "dipole layers between amorphous silica and largely crystalline hafnia", "design": {"dopant": "Sc", "codopant": "Ta", "share": 75}, "added_cations_1e14_per_cm2": {"Sc": 1.81, "Ta": 5.44}, "method": "Learned potentials made this structure. NEP89 quenched the two films, and PET-MAD relaxed them, and then, with every mass set to 25 u, melted the middle of the stack at 5000 K, held it at 3200 K for 4.5 ps, cooled it to 1400 K in 9 ps and then to 100 K, and relaxed it. r²SCAN at 500 eV (PAW, Γ point, dipole correction) then relaxed it for up to 12 steps, towards 0.12 eV/Å. Atoms tagged 0 stayed where the potentials put them, and those tagged 2 moved as one body. The undoped stacks' and crystalline oxides' values were calculated beforehand in the DFT code, with the same PAW files. A threshold shift is the vacuum step of a blank, which is the same stack with a layer of HfO₂, less this stack's.", "check_against_measurements": "This method missed its check: for six elements, differences between mean shifts were 0.32 V off, where 0.25 was allowed and predicting no change gives 0.44. That supports a large change's direction, and not its size. The other quantities are unchecked. Measured with Sc alone, in other stacks: −0.05 V for a whole film of its oxide, with fixed charge taken out (Adachi et al., ECS Transactions 11(4), 157, 2007).", "limits": "There is no silicon channel, gate metal or fixed charge, and the layer was put at the interface by hand. The potentials have no explicit long-range electrostatics. PET-MAD's energies favour large dipoles more than r²SCAN's do, so it probably exaggerates differences between layers. The slab's free faces can set its gap. The melt's height is fixed by an assumed volume for each oxide, which the added thickness mostly repeats.", "note": "This is one small glass. Its step scatters from glass to glass by 0.6 to 1.2 V, depending on the layer, so only the mean of many is a prediction. A state's shares are as the DFT code divides it among the atoms, and another division would give other shares.", "zero_of_the_shifts": "The blank only adds HfO₂ to HfO₂, which should shift nothing, yet its vacuum step lies 0.26 ± 0.05 V from that of the stack with no layer, for an unknown cause. So the zero of these shifts is unsure by about that much, and those from the blank were mostly more negative than the measured ones. This layer's mean shift is negative from the blank and positive from the stack with no layer, so the calculation doesn't show which way it moves a threshold.", "threshold_shift_of_all_cells_V": {"mean": -0.075, "standard_error": 0.071, "cells": 124, "mean_from_the_stack_with_no_layer": 0.193}, "r2SCAN": {"vacuum_step_hafnia_less_silica_eV": -0.424, "slab_gap_eV": 3.72, "highest_filled_state_shares": {"O": 0.95, "Si": 0.0, "Hf": 0.04, "Ta": 0.01, "Sc": 0.0}, "lowest_empty_state_shares": {"O": 0.34, "Si": 0.01, "Hf": 0.05, "Ta": 0.5, "Sc": 0.1}, "threshold_shift_V": -0.03, "largest_force_left_eV_per_angstrom": 0.105, "dopants": {"Sc": {"effective_coordination_number": 4.84, "oxygen_bond_angstrom": 2.105, "share_of_its_oxygens_on_Si": 0.5, "share_of_its_oxygens_on_Hf": 0.4}, "Ta": {"effective_coordination_number": 5.26, "oxygen_bond_angstrom": 1.962, "share_of_its_oxygens_on_Si": 0.21, "share_of_its_oxygens_on_Hf": 0.5}}, "Si_O_Si_bridges": 43, "oxygens_on_one_Si": 10, "O_O_bonds": 0}, "structure_from_the_learned_potentials": {"cell_angstrom": [10.5, 10.5, 30.0], "elements": "O O Si Si Si O O O Si O O Si O O Si O Si O Si Si O O O O O Si O Si O O O O Si O Si Si O O Si O O O O Si O O O O O O Si O O Si O O O O O O Si O Si O Si Si O O O Si Si O O O O O O O Hf O O Hf O Hf O Hf Hf O Hf O Hf Hf O O Hf O O O Hf O O O O O O Hf O O Hf O O Hf O O Hf O Hf O Hf O Hf Hf Hf O Hf O Hf O O O Hf O O O O O O O O O Hf O O Hf O O O Ta O Ta O Ta O O O O O Ta O O O O Sc O Ta O Ta O Sc O", "tags": "11100011100110011011101000011110000000100010011110101111001111101011100022111121112122111221121122212221122111211111211112212211121212112211111211111111111111111111111111", "positions_angstrom": [[4.811, 9.722, 11.367], [9.556, 0.654, 10.844], [0.6, 6.178, 11.356], [5.177, 0.056, 7.127], [10.236, 8.836, 7.513], [8.065, 0.122, 8.826], [2.793, 9.32, 13.148], [1.648, 0.274, 10.862], [6.34, 2.594, 11.655], [1.141, 4.42, 7.907], [4.697, 5.555, 5.946], [1.533, 3.265, 11.911], [8.678, 0.85, 14.515], [2.021, 5.082, 5.542], [1.091, 3.98, 6.34], [1.268, 7.186, 12.424], [4.381, 9.141, 12.835], [6.965, 6.523, 7.09], [8.998, 9.943, 9.935], [4.852, 4.752, 9.754], [1.212, 6.276, 9.84], [5.476, 10.496, 8.69], [7.892, 6.76, 9.449], [4.266, 1.364, 6.728], [8.49, 2.088, 7.097], [3.159, 6.142, 6.072], [2.283, 10.496, 5.756], [5.178, 0.369, 10.252], [0.733, 4.647, 11.872], [1.708, 2.744, 10.38], [5.017, 6.132, 10.598], [9.384, 10.019, 6.717], [2.674, 8.983, 6.27], [4.204, 9.258, 6.848], [2.622, 1.268, 6.74], [8.585, 3.684, 6.754], [8.774, 4.814, 7.934], [2.877, 6.382, 7.659], [2.355, 1.346, 9.87], [6.706, 0.15, 6.521], [2.934, 7.616, 5.388], [1.292, 8.655, 7.102], [0.472, 2.095, 12.535], [8.154, 0.487, 7.248], [1.854, 2.555, 6.162], [8.236, 8.864, 10.885], [3.252, 4.631, 9.507], [5.009, 9.734, 14.216], [5.618, 3.637, 10.632], [9.471, 7.399, 7.32], [4.35, 3.632, 13.487], [7.084, 4.106, 6.163], [7.065, 6.724, 12.045], [7.791, 1.416, 15.739], [6.426, 1.173, 10.874], [4.696, 7.567, 12.806], [10.009, 3.853, 5.907], [5.543, 4.683, 8.31], [9.63, 7.972, 14.477], [9.552, 6.58, 11.39], [8.162, 7.238, 10.958], [2.917, 3.436, 12.712], [0.351, 0.572, 11.799], [2.164, 1.002, 8.3], [5.472, 6.335, 12.142], [2.068, 5.464, 8.723], [7.804, 2.98, 12.179], [3.92, 1.384, 10.194], [7.641, 3.018, 15.384], [8.352, 6.4, 7.952], [6.032, 5.204, 6.836], [10.206, 9.215, 9.094], [9.578, 3.39, 22.967], [2.073, 10.251, 22.348], [2.045, 1.706, 20.876], [5.181, 7.075, 18.989], [4.713, 0.224, 18.087], [4.241, 3.518, 15.106], [3.515, 8.651, 22.797], [10.102, 5.798, 16.386], [7.879, 4.576, 20.878], [1.294, 6.723, 16.999], [10.157, 8.735, 24.612], [6.073, 3.863, 21.722], [2.103, 1.656, 24.273], [3.284, 1.615, 22.61], [9.283, 8.486, 19.086], [5.267, 5.846, 21.746], [6.162, 3.886, 16.643], [4.332, 3.433, 22.763], [8.89, 1.472, 22.762], [0.772, 0.087, 20.652], [2.475, 5.026, 16.868], [7.014, 4.807, 23.508], [6.155, 0.106, 21.671], [8.688, 0.845, 16.995], [9.969, 7.085, 22.726], [7.416, 7.798, 24.538], [6.14, 6.671, 23.587], [8.316, 8.276, 17.168], [10.084, 10.226, 22.472], [1.708, 3.607, 22.474], [2.184, 8.703, 24.427], [7.025, 2.152, 22.299], [1.349, 1.636, 17.317], [0.83, 6.977, 24.187], [1.927, 6.866, 22.488], [2.227, 3.593, 18.789], [6.338, 7.575, 20.65], [2.708, 5.157, 20.675], [2.096, 5.082, 24.496], [5.35, 1.876, 19.066], [9.789, 10.464, 19.127], [5.456, 9.369, 20.114], [8.709, 1.652, 18.941], [7.996, 8.952, 20.795], [8.923, 5.294, 22.728], [7.722, 6.989, 19.19], [1.08, 3.437, 20.402], [4.458, 3.129, 17.577], [1.386, 6.836, 20.46], [3.227, 5.227, 22.788], [0.715, 3.439, 24.168], [7.098, 1.049, 19.944], [8.586, 8.594, 23.133], [10.099, 1.474, 24.455], [3.856, 8.853, 18.985], [10.462, 5.187, 20.918], [2.121, 10.073, 19.004], [7.583, 10.388, 23.131], [3.747, 4.976, 18.732], [10.12, 5.265, 24.508], [0.349, 8.553, 20.468], [5.6, 8.442, 22.35], [7.644, 6.902, 22.159], [3.129, 8.229, 20.828], [4.145, 6.818, 23.848], [4.511, 0.075, 23.035], [5.179, 3.897, 19.855], [9.915, 1.76, 20.884], [8.915, 5.13, 19.245], [4.752, 1.479, 20.955], [6.985, 2.596, 18.001], [0.891, 10.324, 24.061], [1.712, 7.408, 15.192], [7.168, 6.342, 15.548], [10.369, 6.617, 18.843], [1.765, 10.335, 17.021], [0.861, 10.006, 15.301], [8.969, 6.256, 15.01], [1.348, 3.21, 15.137], [1.208, 8.55, 13.768], [0.376, 8.799, 17.371], [2.529, 6.926, 18.683], [0.138, 9.865, 12.807], [5.176, 5.598, 17.097], [7.577, 5.071, 17.681], [6.617, 6.968, 17.418], [3.261, 0.855, 15.948], [5.335, 2.459, 12.94], [9.842, 3.39, 18.924], [6.278, 0.854, 15.928], [9.436, 9.546, 15.893], [9.186, 4.858, 13.877], [4.811, 10.158, 16.09], [5.084, 5.049, 13.064], [2.508, 3.051, 16.43], [5.717, 8.526, 16.76], [9.031, 2.856, 13.619], [3.23, 9.008, 16.899]]}, "structure_after_r2SCAN": {"cell_angstrom": [10.5, 10.5, 30.0], "elements": "O O Si Si Si O O O Si O O Si O O Si O Si O Si Si O O O O O Si O Si O O O O Si O Si Si O O Si O O O O Si O O O O O O Si O O Si O O O O O O Si O Si O Si Si O O O Si Si O O O O O O O Hf O O Hf O Hf O Hf Hf O Hf O Hf Hf O O Hf O O O Hf O O O O O O Hf O O Hf O O Hf O O Hf O Hf O Hf O Hf Hf Hf O Hf O Hf O O O Hf O O O O O O O O O Hf O O Hf O O O Ta O Ta O Ta O O O O O Ta O O O O Sc O Ta O Ta O Sc O", "tags": "11100011100110011011101000011110000000100010011110101111001111101011100022111121112122111221121122212221122111211111211112212211121212112211111211111111111111111111111111", "positions_angstrom": [[4.998, 9.751, 11.3], [9.6, 0.718, 10.798], [0.664, 6.246, 11.316], [5.177, 0.056, 7.127], [10.236, 8.836, 7.513], [8.065, 0.122, 8.826], [2.953, 9.485, 12.99], [1.685, 0.316, 10.824], [6.435, 2.692, 11.587], [1.141, 4.42, 7.907], [4.697, 5.555, 5.946], [1.636, 3.323, 11.842], [8.888, 1.072, 14.298], [2.021, 5.082, 5.542], [1.091, 3.98, 6.34], [1.41, 7.277, 12.299], [4.538, 9.224, 12.764], [6.965, 6.523, 7.09], [9.025, 9.98, 9.933], [4.861, 4.823, 9.75], [1.194, 6.317, 9.777], [5.476, 10.496, 8.69], [7.934, 6.784, 9.449], [4.266, 1.364, 6.728], [8.49, 2.088, 7.097], [3.159, 6.142, 6.072], [2.283, 10.496, 5.756], [5.258, 0.439, 10.227], [0.842, 4.712, 11.827], [1.767, 2.788, 10.315], [5.049, 6.22, 10.554], [9.384, 10.019, 6.717], [2.674, 8.983, 6.27], [4.204, 9.258, 6.848], [2.622, 1.268, 6.74], [8.585, 3.684, 6.754], [8.774, 4.814, 7.934], [2.877, 6.382, 7.659], [2.411, 1.377, 9.85], [6.706, 0.15, 6.521], [2.934, 7.616, 5.388], [1.292, 8.655, 7.102], [0.561, 2.171, 12.468], [8.154, 0.487, 7.248], [1.854, 2.555, 6.162], [8.283, 8.908, 10.9], [3.258, 4.686, 9.538], [5.206, 9.858, 14.094], [5.621, 3.713, 10.623], [9.471, 7.399, 7.32], [4.454, 3.694, 13.392], [7.084, 4.106, 6.163], [7.123, 6.766, 12.014], [8.03, 1.62, 15.554], [6.508, 1.284, 10.788], [4.774, 7.639, 12.786], [10.009, 3.853, 5.907], [5.543, 4.683, 8.31], [9.883, 8.088, 14.345], [9.618, 6.637, 11.392], [8.225, 7.283, 10.947], [3.034, 3.461, 12.61], [0.396, 0.645, 11.752], [2.164, 1.002, 8.3], [5.532, 6.413, 12.094], [2.068, 5.464, 8.723], [7.9, 3.149, 12.032], [3.97, 1.416, 10.192], [7.878, 3.222, 15.188], [8.352, 6.4, 7.952], [6.032, 5.204, 6.836], [10.206, 9.215, 9.094], [9.988, 3.633, 22.746], [2.483, 10.494, 22.127], [2.442, 1.94, 20.653], [5.517, 7.231, 18.841], [5.001, 0.466, 17.906], [4.356, 3.63, 14.999], [3.925, 8.894, 22.575], [10.381, 5.948, 16.295], [8.267, 4.824, 20.651], [1.597, 6.883, 16.844], [10.567, 8.978, 24.39], [6.484, 4.093, 21.514], [2.513, 1.899, 24.052], [3.694, 1.858, 22.389], [9.65, 8.725, 18.88], [5.679, 6.087, 21.537], [6.467, 4.136, 16.475], [4.742, 3.676, 22.542], [9.3, 1.715, 22.541], [1.166, 0.315, 20.44], [2.787, 5.249, 16.705], [7.424, 5.05, 23.286], [6.574, 0.322, 21.44], [8.968, 1.03, 16.772], [10.379, 7.328, 22.504], [7.826, 8.041, 24.317], [6.55, 6.914, 23.365], [8.611, 8.446, 16.909], [10.494, 10.469, 22.25], [2.118, 3.85, 22.252], [2.594, 8.946, 24.206], [7.444, 2.389, 22.072], [1.583, 1.797, 17.2], [1.24, 7.22, 23.965], [2.337, 7.109, 22.267], [2.524, 3.811, 18.584], [6.709, 7.786, 20.451], [3.108, 5.416, 20.456], [2.506, 5.325, 24.275], [5.712, 2.104, 18.86], [10.147, 10.702, 18.926], [5.846, 9.578, 19.866], [9.071, 1.879, 18.693], [8.358, 9.209, 20.59], [9.333, 5.537, 22.506], [8.077, 7.243, 18.971], [1.4, 3.635, 20.216], [4.781, 3.356, 17.418], [1.759, 7.071, 20.265], [3.637, 5.47, 22.566], [1.125, 3.682, 23.946], [7.482, 1.278, 19.713], [8.996, 8.837, 22.912], [10.509, 1.717, 24.234], [4.234, 9.049, 18.766], [10.841, 5.419, 20.715], [2.468, 10.25, 18.815], [7.993, 10.631, 22.91], [4.1, 5.198, 18.551], [10.53, 5.508, 24.287], [0.706, 8.785, 20.258], [6.01, 8.685, 22.128], [8.055, 7.149, 21.939], [3.526, 8.467, 20.614], [4.555, 7.061, 23.627], [4.921, 0.318, 22.813], [5.565, 4.129, 19.652], [10.332, 2.018, 20.651], [9.269, 5.372, 19.009], [5.161, 1.72, 20.751], [7.328, 2.803, 17.756], [1.301, 10.567, 23.84], [1.976, 7.563, 15.033], [7.381, 6.512, 15.394], [10.726, 6.85, 18.664], [2.007, 10.512, 16.87], [1.118, 10.156, 15.119], [9.211, 6.417, 14.948], [1.533, 3.435, 15.08], [1.4, 8.666, 13.627], [0.63, 9.009, 17.199], [2.873, 7.169, 18.476], [0.2, 9.933, 12.748], [5.455, 5.824, 16.915], [7.864, 5.287, 17.517], [6.901, 7.21, 17.254], [3.491, 1.078, 15.799], [5.47, 2.525, 12.896], [10.162, 3.63, 18.695], [6.527, 1.052, 15.727], [9.687, 9.743, 15.658], [9.396, 5.055, 13.776], [5.035, 10.398, 15.937], [5.16, 5.118, 12.992], [2.74, 3.254, 16.323], [5.961, 8.77, 16.699], [9.181, 3.07, 13.441], [3.501, 9.226, 16.696]]}, "run_times": ["melt and quench of 2 cells with the learned potential PET-MAD, 64 runs (170 atoms): 2,195 to 5,505 s each on 4 vCPUs (AMD EPYC, Intel Xeon).", "r²SCAN relaxation, 126 runs (170 atoms): 146 to 971 s each on 16 vCPUs (AMD EPYC, Intel Xeon).", "HSE06 single point, 4 runs (170 atoms): 446 to 531 s each on 16 vCPUs (AMD EPYC)."]}